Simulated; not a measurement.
{"step": "C2H2* → 2 CH*", "face": "θ-CuAl₂(101)", "about": "Part of a network of reactions for the thermal atomic layer deposition of CuAl2 on itself. The slab was cut from the crystal at rev-vdW-DF2's lattice (a = 6.044, c = 4.870 Å), and is 6.3 Å thick, with its lowest 42% of atoms held and Al and Cu outermost. In rev-vdW-DF2 its surface energy is 20% above that of the lowest face that was tried, (001), at chemical potentials midway between those of the film's equilibria with its two neighbouring solids. In rev-vdW-DF2's tests of this slab with Cl, CO and an adatom, a finer k-mesh than the energies' moved an energy of adsorption by up to 0.03 eV (2.5%), a wider cell (where the site was the same) by 0.01 eV (1.1%), and more held layers by 0.11 eV (10.4%), where the percentages are of those energies' mean size. By rev-vdW-DF2's static energies this ending would take up more Al even at the film's Al-poor limit, so a lone fragment here binds to a face that would probably be partly covered. The film is taken to be this form of the crystal, though it may grow in another, or be amorphous.", "method": "Plane-wave PAW DFT in our DFT code. rev-vdW-DF2 made the structures and vibrations, from starts that learned potentials proposed, and r²SCAN+rVV10, optB88-vdW and RPBE are single points on those structures. optB88-vdW is close kin to rev-vdW-DF2, so their agreement shows little, and RPBE has no dispersion, so it binds large fragments too weakly. A star marks what is adsorbed. Each fragment is alone in its cell on a clean face, where a film that grows is crowded and rough. Energies are electronic, with no zero-point energy unless they say so. The slab is Al48Cu24, with its lowest 30 atoms held, in a cell of 1.41 nm² by 22.5 Å, with a dipole correction. Its k-mesh is 2×2 shifted for structures and 3×3 shifted for energies, which are extrapolated from a Gaussian smearing of 0.2 eV. Each energy had a search for lower electronic states. rev-vdW-DF2's also tested for a magnet, and the other methods have spin only where it found one. Wavenumbers are with the slab held still, so by the reduced mass the stretch of a bond to one of its atoms is too low, by up to about half where that atom is much the lighter. Reactants and products are each at their lowest found, and apart, from runs that aren't among those timed here. Free molecules and solids were relaxed in rev-vdW-DF2 too, in cells and meshes of their own, and each method has one cutoff for them and the slab. Atoms count as bonded within 1.22 times the sum of their covalent radii plus 0.1 Å, and hollows of different stacking aren't told apart.", "search": "The learned potential PET-MAD began 18 scans and 40 guesses with the bonds half made, and refined the lowest, which it also tried at 24 other places. Another learned potential climbed from 32 copies of the lowest tops. DFT tried 3 of the lowest paths, and a lower one may exist. Moves between sites and conformers are taken to be faster than the step. One calculator jumped between all these structures, which is the likely cause of any warning on its trajectory's energy.", "known_errors": ["Against 15 barriers of small molecules on Ru, Rh, Ir and NiAl, derived from measurements (three are those of functionals that match molecular beams, one of them RPBE), the mean absolute error was 0.41 eV (46% of the mean size) in rev-vdW-DF2, 0.50 (55%) in r²SCAN+rVV10, 0.35 (39%) in optB88-vdW and 0.16 (18%) in RPBE. On average rev-vdW-DF2 put the 7 from the gas 0.56 eV (77%) too low, the 5 splittings on the surface 0.29 eV (31%) too low and the 3 recombinations 0.28 eV (22%) too high. In rev-vdW-DF2, 29 differences between them of over 0.2 eV (0.87 on average) were 58% off, and 86% had the right sign. So rev-vdW-DF2 missed our pass mark (0.2 eV and 25%, with differences under 50% off and 85% right in sign). RPBE met it. Trends between faces are barely tested. No measured case had a halogen, a precursor or a large ligand, or was on Mo or a silicide.", "A random 162 steps were searched again on PET-MAD alone, about three times as hard and from another seed. In rev-vdW-DF2 its top was over 0.1 eV lower (about 14% of a typical barrier) in 24, and that much higher in 11. Only 10 of the lower ones were converged saddles that lead to the products, and those were at most 0.5 eV lower.", "As a test of the program alone, VASP made r²SCAN+rVV10 single points on the same structures for 1099 steps of smaller fragments without spin. Its barriers differed from our DFT code's by a mean 0.004 eV (0.6% of their mean size), and by at most 0.03."], "outcome": "The top is a saddle that was converged on DFT's forces, with a negative curvature along its mode. DFT relaxations from its two sides gave the structures before and after it. Those could stop at 0.05 eV/Å, so either may be a shelf and no true minimum.", "top_above_the_reactants_eV": {"rev-vdW-DF2": 1.64, "r²SCAN+rVV10": 1.73, "optB88-vdW": 1.63, "RPBE": 1.75, "range": "0.12 eV, 7% of their mean size (0.10 eV without RPBE)"}, "top_above_the_free_molecule_eV": {"rev-vdW-DF2": -0.37, "r²SCAN+rVV10": -0.52, "optB88-vdW": -0.4, "RPBE": 0.3, "range": "0.82 eV, 206% of their mean size (0.15 eV without RPBE)", "signs": "differ, but only by RPBE's"}, "reaction_energy_eV": {"rev-vdW-DF2": 0.79, "r²SCAN+rVV10": 0.8, "optB88-vdW": 0.76, "RPBE": 1.03, "range": "0.27 eV, 32% of their mean size (0.04 eV without RPBE)", "signs": "agree"}, "rates": {"about": "By transition-state theory, at kT/h over the highest in free energy of the top and the two sides, with no tunnelling, diffusion or count of equivalent paths. Where two fragments meet, a constant is per site, and is to be multiplied by both coverages. The adsorbate's atoms vibrate harmonically on a rigid slab, with imaginary modes and those under 50 cm⁻¹ raised to that, which understates the entropy of what is loosely bound.", "°C": [200, 300, 400], "forward": {"rev-vdW-DF2_zero_point_change_to_the_top_eV": -0.11, "rev-vdW-DF2_prefactor_over_the_top_at_300_°C_per_s": "6.3e+12", "log10_rate_constant_per_s": {"rev-vdW-DF2": [-3.7, -0.7, 1.3], "r²SCAN+rVV10": [-4.5, -1.5, 0.7], "optB88-vdW": [-3.5, -0.6, 1.5], "RPBE": [-4.8, -1.7, 0.6], "range": [1.3, 1.1, 0.9], "range_without_RPBE": [1.0, 0.9, 0.8]}}, "backward": {"rev-vdW-DF2_zero_point_change_to_the_top_eV": -0.02, "rev-vdW-DF2_prefactor_over_the_top_at_300_°C_per_s": "7.3e+12", "log10_rate_constant_per_s": {"rev-vdW-DF2": [4.0, 5.6, 6.7], "r²SCAN+rVV10": [3.2, 4.9, 6.1], "optB88-vdW": [3.8, 5.4, 6.5], "RPBE": [5.4, 6.7, 7.7], "range": [2.2, 1.8, 1.6], "range_without_RPBE": [0.8, 0.7, 0.6]}}, "from_the_gas": {"about": "Of an ideal gas that is trapped at every collision, and then either leaves or takes this step, on 15 sites a nm².", "collisions_per_site_and_s_at_10_Pa": [16000.0, 14000.0, 13000.0], "log10_chance_per_collision": {"rev-vdW-DF2": [-0.2, -0.7, -1.0], "r²SCAN+rVV10": [0.0, -0.1, -0.3], "optB88-vdW": [-0.1, -0.5, -0.9], "RPBE": [-6.9, -6.4, -6.0], "range": [6.9, 6.3, 5.7], "range_without_RPBE": [0.2, 0.6, 0.7]}}}, "in_rev-vdW-DF2": {"apart": {"C2H2*": "C to 1 Al and 1 Cu (×2)", "CH*": "C to 3 Al and 1 Cu"}, "along_the_path": {"before": {"eV_against_the_top_on_the_structures_mesh": -0.72, "parting_C1–C3_Å": 1.5, "bonded": "C to 2 Al and 1 Cu (×2)"}, "top": {"eV_against_the_top_on_the_structures_mesh": 0.0, "parting_C1–C3_Å": 2.29, "bonded": "C to 2 Al and 1 Cu (×2)"}, "after": {"eV_against_the_top_on_the_structures_mesh": -1.08, "parting_C1–C3_Å": 3.51, "bonded": "C to 2 Al and 1 Cu; C to 4 Al"}}, "at_the_top": {"bonds_to_the_slab_Å": {"C1–Cu(s)": [1.98], "C1–Al(s)": [1.99, 2.0], "C3–Al(s)": [1.96, 2.02], "C3–Cu(s)": [2.06]}, "own_bonds_Å": {"C1–H2": 1.1, "C3–H4": 1.1}, "bader_charge_e": -2.68, "bader_charges_e": {"C1": -1.4, "H2": 0.05, "C3": -1.37, "H4": 0.04}, "work_function_eV": {"clean": 4.6, "with_it": 4.48}, "d_band_centre_of_the_bonded_atoms_when_clean_eV": -3.3, "largest_move_of_a_slab_atom_Å": 0.44, "wavenumbers_cm-1": "173 343 409 458 463 532 703 721 760 792 2973 3014", "structure_Å": "C1 0.00 0.00 0.83; H2 -0.30 0.06 1.88; C3 1.61 1.62 0.75; H4 1.60 1.89 1.82; Al(s) -1.12 -0.85 -0.58; Cu(s) -0.21 1.68 -0.21; Al(s) 1.90 -0.26 0.26; Al(s) 1.92 3.12 -0.57"}}, "notes": ["No barrier was sought between the gas and its adsorbed state."], "doubts": ["Some of these results are doubtful; see the notes after them."], "notes_on_the_results": {"doubts": ["On a rigid slab the saddle has no imaginary mode, so its lowest one is left out of the rates."]}, "run_times": ["a search for a fragment's poses with the learned potential PET-MAD (76 atoms): 263 s on 16 vCPUs (Intel Xeon).", "a search for a step's saddles with the learned potential PET-MAD (76 atoms): 893 s on 16 vCPUs (AMD EPYC).", "rev-vdW-DF2 search for a saddle and its ends in our DFT code, with the learned potential PET-MAD choosing the steps (76 atoms): 1,297 s on 16 vCPUs (Intel Xeon).", "rev-vdW-DF2 relaxation of a slab in our DFT code (72 atoms): 53 s on 16 vCPUs (Intel Xeon).", "rev-vdW-DF2 single point on a slab in our DFT code, with a search for lower electronic states, 3 runs (72 to 76 atoms): 18 to 276 s each on 16 vCPUs (AMD EPYC, Intel Xeon).", "r²SCAN+rVV10 single point on a slab in our DFT code, with a search for lower electronic states, 2 runs (72 to 76 atoms): 152 to 214 s each on 16 vCPUs (Intel Xeon).", "optB88-vdW single point on a slab in our DFT code, with a search for lower electronic states, 2 runs (72 to 76 atoms): 28 to 35 s each on 16 vCPUs (AMD EPYC).", "RPBE single point on a slab in our DFT code, with a search for lower electronic states, 2 runs (72 to 76 atoms): 21 to 52 s each on 16 vCPUs (AMD EPYC, Intel Xeon).", "searches for saddles and their ends with a learned potential, and not DFT (76 atoms): 14 s on one shared H100.", "rev-vdW-DF2 force constants of an adsorbate by finite differences in our DFT code (76 atoms): 471 s on 16 vCPUs (Intel Xeon)."]}